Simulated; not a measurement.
{"defect": "interstitial H", "place": "0.4 Å into the GaAs from interface 1, the (001) interface of GaAs under In₀.₅Ga₀.₅P", "stack": "In₀.₅Ga₀.₅P on GaAs(001)", "series": ["interstitial H in a stack of In₀.₅Ga₀.₅P on GaAs(001), by its depth at interface 1, the (001) interface of GaAs under In₀.₅Ga₀.₅P"], "model": "The clean cell has 192 atoms and is 11.3 × 11.3 Å in the plane. It repeats 18 Å of GaAs and 16 Å of In₀.₅Ga₀.₅P, with no vacuum. The cell is a coherent (001) superlattice of 18 Å of GaAs and 16 Å of In₀.₅Ga₀.₅P, with GaAs's r²SCAN lattice constant in the plane (a = 5.668 Å). The In₀.₅Ga₀.₅P is compressed by 0.2%. An alloy is ordered, so that each site's four neighbours have their sublattice's mean composition, and its band edges differ somewhat from a random one's. Both interfaces have Ga–P bonds. It was built from the ideal lattices, and r²SCAN relaxed its atoms and its period.", "method": "Plane-wave PAW DFT in our DFT code, with waves that fade out about a cutoff of 510 eV and end at 561, the one k-point (¼, ¼, ¼) and 0.01 eV of Gaussian smearing. The meta-GGA r²SCAN and the screened hybrid HSE06 each relaxed all the atoms, at a fixed lattice. The learned potential PET-MAD, which knows no charge, relaxed 74 starts near this site and proposed 32 forms. Rough neutral single points, and then the relaxed states' orbitals, suggested which charges could be stable with the Fermi level between about -0.4 and 1.5 eV on HSE06's scale below. No charge past ±4 was tried, nor past ±2 in a cell that differs from the clean one only by an O atom or an added H. r²SCAN relaxed the likeliest forms, and some that were built by rule, with the charge +2, +1, 0 or −1. In each charge that it held, it also relaxed any new form among the lowest two that another learned potential found from those forms and 32 or more distortions. That search had two rounds, whose starts and forms are counted together, repeats included. The second had more and other distortions, and handed up to twice as many forms to r²SCAN. HSE06 relaxed the lowest of them and further starts, with the charge +1, 0 or −1. Each charge's lowest state was then solved again, in every functional, with a free spin and a search for lower electronic states. A charge counts only if it stays at the defect. Its periodic images are removed by this study's own solution of Komsa and Pasquarello's model, with a Gaussian charge and a fitted dipole between layers of calculated permittivity, lined up at the far atoms. As a check, HSE06 relaxed each state again in a cell of twice the area, without that search. A layer's band edges are calculated apart, in the same functional on a k-mesh, and lined up by the potential at its inner atoms. They are the bulk material's, and lack a thin layer's confinement, though a monolayer's are those of the lone sheet. A crystal's have r²SCAN's shift from spin–orbit coupling, which nothing else has, and a glass's lie in the tails of its bands. No energy has vibrations or temperature.", "known_errors": "Against 10 measured levels of dangling bonds at Si and SiC under SiO₂, HSE06 was 0.58 eV off on average (28% of the gap). That failed our check, as it did no better between like cases than predicting no change. On Si its +1/0 levels were on average 0.31 eV too low (28%), and its 0/−1 levels 0.13 eV too high (12%). On SiC those of a C adatom over a second-layer C, which may not be the measured centre, were 2.01 eV too high (62%). Against 46 measured levels of main-group defects in bulk crystals, placed in the middle of such stacks' channels, HSE06 gave a value for 43, and was 0.13 eV off on average (7% of the gap). That missed our marks, but beat predicting no change between like cases. Against 24 measured levels of transition metals placed likewise, HSE06 was 0.18 eV off on average (13% of the gap). That passed our check. Against 7 measured valence offsets of heterojunctions, HSE06 was 0.12 eV off on average (23% of their size). That missed our marks, but beat predicting no change between like cases. HSE06's isotropic hyperfine couplings were a median of 22% from 9 measured ones. That missed our marks, but beat predicting no change between like cases. A 4×4 k-mesh moved r²SCAN's formation energies of seven defects by up to 0.03 eV (about 1%) in a stack on Si that is 12 Å wide, and a Si vacancy's by 0.18 eV (about 5%) in one of 11 Å. The search for forms had one round unless the method says two, and it can miss a lower one, above all in a glass. After one round, a harder search put some charge over 0.1 eV lower in r²SCAN in 18 of 70 random defects, by 0.55 eV on average (19% of those formation energies) and up to 1.3. After two, a third round did so in 8 of 50 others, by 0.47 eV on average (23% of those formation energies) and up to 1.0. A state with fewer than two unpaired electrons had our DFT code's light search for lower electronic states, and its standard one lowered none of 180 such states. In 139 defects, VASP's r²SCAN levels on the same structures differed by 0.02 eV on average (0.8% of the first layer's HSE06 gap).", "notes": ["In charge −1 it lies 0.7 Å into the In₀.₅Ga₀.₅P from interface 1, the (001) interface of GaAs under In₀.₅Ga₀.₅P."], "conventions": "Edges, levels and orbitals count from each functional's own valence edge of GaAs, where that layer comes nearest to the defect. A formation energy has the Fermi level there, and exchanges atoms with H₂ molecules. Atoms keep their numbers in the clean stack. The near atoms' places count from the defect's centre, with z across the layers. Each is at its periodic image nearest that, so a bond may cross the cell's edge. An IAO charge is an atom's charge in our DFT code's intrinsic atomic orbitals. A distortion includes any shift of whole layers against each other, which so small a cell can exaggerate.", "band_edges_eV": {"HSE06": {"GaAs": {"valence": 0.0, "conduction": 1.25}, "In₀.₅Ga₀.₅P": {"valence": -0.35, "conduction": 1.4}}, "HISS": {"GaAs": {"valence": 0.0, "conduction": 1.62}, "In₀.₅Ga₀.₅P": {"valence": -0.38, "conduction": 1.76}}, "TASK": {"GaAs": {"valence": 0.0, "conduction": 1.56}, "In₀.₅Ga₀.₅P": {"valence": -0.33, "conduction": 1.79}}, "r²SCAN": {"GaAs": {"valence": 0.0, "conduction": 0.85}, "In₀.₅Ga₀.₅P": {"valence": -0.31, "conduction": 1.05}}, "G₀W₀ from HSE06, in the bulk crystal, on HSE06's scale, with no like correction to the defect's levels": {"known_error": "G₀W₀'s edges aren't shown to be better than the hybrids'. It has no vertex terms or vibrations, its gap of Si is 1.41 eV, or 26% over the 1.12 measured at room temperature, and a start from r²SCAN made seven crystals' gaps 6 to 15% narrower.", "GaAs": {"valence": -0.58, "conduction": 0.91}, "In₀.₅Ga₀.₅P": {"valence": -0.95, "conduction": 1.04}}}, "lowest held charges as the Fermi level rises through the gap of GaAs": {"HSE06": ["+1", "−1"], "HISS": ["+1", "−1"], "TASK": ["+1", "−1"], "r²SCAN": ["+1", "−1"]}, "charge_transition_levels": [{"charges": "+1/0", "eV": {"HSE06": 1.19, "HISS": 1.49, "TASK": 1.21, "r²SCAN": 0.93}, "against GaAs": {"in the gap": ["HSE06", "HISS", "TASK"], "over the conduction edge": ["r²SCAN"]}, "in_HSE06": {"both_charges_can_be_the_lowest": false, "mass_weighted_distortion_angstrom_root_u": 6.4, "note": "The two charges differ in their bonds, so the distortion and any relaxation energy include that rebonding, which may have a barrier.", "from the edges of GaAs, eV": {"over_valence": 1.19, "under_conduction": 0.06}, "from the edges of In₀.₅Ga₀.₅P, eV": {"over_valence": 1.55, "under_conduction": 0.21}, "at the fixed atoms of charge +1": {"vertical_level_eV": 1.55, "relaxation_energy_eV": 0.36}, "at the fixed atoms of charge 0": {"vertical_level_eV": 0.46, "relaxation_energy_eV": 0.73}, "eV in a cell of twice the area": 1.24}}, {"charges": "+1/−1", "eV": {"HSE06": 0.85, "HISS": 1.08, "TASK": 0.78, "r²SCAN": 0.62}, "against GaAs": {"in the gap": ["HSE06", "HISS", "TASK", "r²SCAN"]}, "in_HSE06": {"both_charges_can_be_the_lowest": true, "mass_weighted_distortion_angstrom_root_u": 10.0, "note": "The two charges differ in their bonds, so the distortion and any relaxation energy include that rebonding, which may have a barrier.", "from the edges of GaAs, eV": {"over_valence": 0.85, "under_conduction": 0.4}, "from the edges of In₀.₅Ga₀.₅P, eV": {"over_valence": 1.2, "under_conduction": 0.56}, "eV in a cell of twice the area": 0.86}}, {"charges": "0/−1", "eV": {"HSE06": 0.5, "HISS": 0.67, "TASK": 0.35, "r²SCAN": 0.3}, "against GaAs": {"in the gap": ["HSE06", "HISS", "TASK", "r²SCAN"]}, "in_HSE06": {"both_charges_can_be_the_lowest": false, "mass_weighted_distortion_angstrom_root_u": 7.2, "note": "The two charges differ in their bonds, so the distortion and any relaxation energy include that rebonding, which may have a barrier.", "from the edges of GaAs, eV": {"over_valence": 0.5, "under_conduction": 0.74}, "from the edges of In₀.₅Ga₀.₅P, eV": {"over_valence": 0.86, "under_conduction": 0.9}, "at the fixed atoms of charge 0": {"vertical_level_eV": 1.41, "relaxation_energy_eV": 0.9}, "eV in a cell of twice the area": 0.49}}], "U = E(q+1) + E(q−1) − 2E(q), in eV, by q": {"0": {"HSE06": -0.69, "HISS": -0.82, "TASK": -0.87, "r²SCAN": -0.63}}, "charge_states": [{"charge": "+1", "formation_energy_eV": {"HSE06": 0.61, "HISS": 0.41, "r²SCAN": 0.8}, "in_HSE06": {"net_spin_moment_mu_B": 0, "atoms": [{"atom": "H193", "bonds_angstrom": {"P105": 1.426}, "iao_charge": -0.02}, {"atom": "Ga101", "bonds_angstrom": {"P109": 2.316, "As89": 2.396, "As93": 2.416}, "bond_angles_degrees": [116.7, 119.0, 120.1], "iao_charge": 0.24, "iao_charge_in_the_clean_stack": 0.12}, {"atom": "P105", "bonds_angstrom": {"H193": 1.426, "Ga97": 2.379, "Ga117": 2.395, "In113": 2.555}, "bond_angles_degrees": [99.2, 100.2, 107.4, 112.8, 114.3, 119.9], "iao_charge": -0.03, "iao_charge_in_the_clean_stack": -0.18}], "new_bonds_angstrom": {"P105–H193": 1.43}, "broken_bonds_angstrom": {"Ga101–P105": 3.44}, "largest_move_of_a_host_atom_angstrom": {"within 5 Å": 0.64, "beyond": 0.09}, "included_correction_for_periodic_images_eV": 0.04, "near_atoms_angstrom": {"H193": [-0.42, 1.43, 0.34], "P105": [-1.29, 0.77, 1.26], "P110": [1.66, -1.64, 1.06], "Ga117": [0.31, -0.41, 2.59], "As90": [-1.14, -1.74, -1.68], "Ga97": [-2.65, -0.42, -0.3], "As93": [1.76, 1.14, -1.72], "Ga101": [0.65, 2.95, -0.57], "Ga85": [0.27, -0.29, -3.09], "Ga102": [0.3, -3.13, -0.24], "Ga99": [3.14, -0.29, -0.25], "P125": [1.57, 1.12, 3.9], "As95": [-3.95, 1.13, -1.67], "In113": [-2.59, 2.58, 2.52], "P122": [-1.02, -1.79, 3.96], "As89": [-1.16, 4.0, -1.74], "P112": [-4.07, -1.69, 1.08], "P109": [1.74, 4.12, 1.1]}}, "change of HSE06's formation energy in a cell of twice the area, eV": -0.03, "higher_forms_without_the_electronic_search": {"r²SCAN": [{"eV_higher": 0.04, "net_spin_moment_mu_B": 0, "new_bonds_angstrom": {"P105–H193": 1.42}, "broken_bonds_angstrom": {"P105–Ga117": 3.4}}, {"eV_higher": 0.2, "net_spin_moment_mu_B": 0, "new_bonds_angstrom": {"As93–H193": 1.53, "Ga101–H193": 1.85}, "broken_bonds_angstrom": {"As93–Ga101": 3.38}}, {"eV_higher": 0.37, "net_spin_moment_mu_B": 0, "new_bonds_angstrom": {"P105–H193": 1.42}, "broken_bonds_angstrom": {"P105–In113": 2.95}}, {"eV_higher": 0.46, "net_spin_moment_mu_B": 0, "new_bonds_angstrom": {"P105–H193": 1.42}, "broken_bonds_angstrom": {"P105–Ga117": 3.16}}]}}, {"charge": "0", "formation_energy_eV": {"HSE06": 1.8, "HISS": 1.9, "r²SCAN": 1.73}, "in_HSE06": {"net_spin_moment_mu_B": 1, "atoms": [{"atom": "H193", "bonds_angstrom": {"P105": 1.47}, "iao_charge": -0.03}, {"atom": "In113", "bonds_angstrom": {"P111": 2.539, "P127": 2.542, "P121": 2.544, "P105": 2.833}, "bond_angles_degrees": [106.1, 107.0, 109.1, 109.6, 111.2, 113.7], "iao_charge": 0.2, "iao_charge_in_the_clean_stack": 0.3}], "new_bonds_angstrom": {"P105–H193": 1.47}, "largest_move_of_a_host_atom_angstrom": {"within 5 Å": 0.36, "beyond": 0.03}, "hirshfeld_spins": {"In113": 0.27, "P105": 0.12, "H193": 0.1, "P121": 0.05}, "hyperfine_couplings_MHz": [{"atom": "In113", "isotope": "In-115", "isotropic": 2623.0, "principal_values": [2518.2, 2518.8, 2832.0]}, {"atom": "H193", "isotope": "H-1", "isotropic": 301.8, "principal_values": [301.2, 301.4, 302.9]}, {"atom": "P105", "isotope": "P-31", "isotropic": 143.6, "principal_values": [116.6, 156.8, 157.3]}, {"atom": "P121", "isotope": "P-31", "isotropic": 90.5, "principal_values": [72.7, 74.2, 124.5]}], "localised_orbitals": [{"eV": 0.51, "spin": "up", "filling": 1.0, "share_on_the_near_atoms": 0.63, "largest_shares": {"In113": 0.24, "P105": 0.12, "H193": 0.12, "P121": 0.06}}, {"eV": 1.4, "spin": "down", "filling": 0.0, "share_on_the_near_atoms": 0.61, "largest_shares": {"In113": 0.21, "H193": 0.11, "P105": 0.1, "P111": 0.04}}], "included_correction_for_periodic_images_eV": 0.0, "near_atoms_angstrom": {"H193": [0.0, 0.0, 0.0], "P105": [-0.86, 0.84, 0.85], "P110": [1.67, -1.65, 1.07], "Ga117": [0.34, -0.34, 2.57], "Ga101": [0.34, 2.63, -0.28], "Ga97": [-2.63, -0.34, -0.3], "As93": [1.74, 1.16, -1.69], "As90": [-1.16, -1.75, -1.69], "Ga85": [0.29, -0.29, -3.06], "Ga99": [3.12, -0.29, -0.27], "Ga102": [0.28, -3.12, -0.23], "In113": [-2.52, 2.51, 2.42], "P125": [1.6, 1.14, 3.93], "P122": [-1.01, -1.74, 3.93], "As89": [-1.15, 3.96, -1.68], "As95": [-3.98, 1.16, -1.68], "P112": [-4.04, -1.64, 1.07], "P121": [-1.0, 3.92, 3.88], "P127": [-4.08, 1.13, 3.89], "P111": [-4.02, 4.04, 1.05]}}, "change of HSE06's formation energy in a cell of twice the area, eV": 0.02, "higher_forms_without_the_electronic_search": {"HSE06": [{"eV_higher": 0.09, "net_spin_moment_mu_B": 1, "new_bonds_angstrom": {"Ga101–H193": 1.76, "P105–H193": 1.59}, "broken_bonds_angstrom": {"Ga101–P105": 3.35}}], "r²SCAN": [{"eV_higher": 0.04, "net_spin_moment_mu_B": 1, "new_bonds_angstrom": {"Ga101–H193": 1.75, "P105–H193": 1.59}, "broken_bonds_angstrom": {"Ga101–P105": 3.34}}, {"eV_higher": 0.1, "net_spin_moment_mu_B": 1, "new_bonds_angstrom": {"P105–H193": 1.56, "Ga117–H193": 1.75}, "broken_bonds_angstrom": {"P105–Ga117": 3.31}}, {"eV_higher": 0.16, "net_spin_moment_mu_B": 1, "new_bonds_angstrom": {"P105–H193": 1.48}, "broken_bonds_angstrom": {"P105–Ga117": 2.77}}, {"eV_higher": 0.19, "net_spin_moment_mu_B": 1, "new_bonds_angstrom": {"As93–H193": 1.7, "Ga101–H193": 1.67}, "broken_bonds_angstrom": {"As93–Ga101": 3.36}}, {"eV_higher": 0.38, "net_spin_moment_mu_B": 1, "new_bonds_angstrom": {"Ga101–H193": 1.81}}]}}, {"charge": "−1", "formation_energy_eV": {"HSE06": 2.3, "HISS": 2.57, "r²SCAN": 2.04}, "in_HSE06": {"net_spin_moment_mu_B": 0, "atoms": [{"atom": "H193", "bonds_angstrom": {"Ga101": 1.693}, "iao_charge": -0.2}, {"atom": "As89", "bonds_angstrom": {"Ga81": 2.433, "Ga98": 2.438, "Ga86": 2.444}, "bond_angles_degrees": [103.5, 104.4, 104.9], "iao_charge": -0.15, "iao_charge_in_the_clean_stack": -0.08}, {"atom": "Ga101", "bonds_angstrom": {"H193": 1.693, "P105": 2.389, "P109": 2.409, "As93": 2.446}, "bond_angles_degrees": [84.8, 86.5, 87.2, 115.4, 119.1, 124.2], "iao_charge": 0.12, "iao_charge_in_the_clean_stack": 0.12}], "new_bonds_angstrom": {"Ga101–H193": 1.69}, "broken_bonds_angstrom": {"As89–Ga101": 2.84}, "largest_move_of_a_host_atom_angstrom": {"within 5 Å": 0.59, "beyond": 0.1}, "included_correction_for_periodic_images_eV": 0.04, "near_atoms_angstrom": {"P105": [-1.15, 0.99, 1.09], "Ga101": [0.65, 2.21, 0.1], "H193": [1.68, 1.27, 1.06], "Ga117": [0.29, -0.28, 2.49], "P110": [1.65, -1.63, 1.05], "Ga97": [-2.57, -0.31, -0.28], "As90": [-1.13, -1.73, -1.68], "As93": [1.75, 1.1, -1.78], "Ga99": [3.11, -0.27, -0.28], "Ga85": [0.28, -0.31, -3.11], "Ga102": [0.3, -3.13, -0.24], "As89": [-1.02, 3.82, -1.55], "In113": [-2.56, 2.55, 2.46], "P125": [1.57, 1.13, 3.93], "P122": [-1.0, -1.74, 3.91], "As95": [-3.94, 1.15, -1.7], "P112": [-4.02, -1.64, 1.06], "P109": [1.69, 4.14, 1.09], "Ga81": [-2.48, 2.6, -3.06], "Ga98": [-2.49, 5.32, -0.32], "Ga86": [0.24, 5.32, -3.01]}}, "change of HSE06's formation energy in a cell of twice the area, eV": 0.0, "higher_forms_without_the_electronic_search": {"HSE06": [{"eV_higher": 0.08, "net_spin_moment_mu_B": 0, "new_bonds_angstrom": {"Ga117–H193": 1.71}, "broken_bonds_angstrom": {"Ga117–P122": 2.81}}], "r²SCAN": [{"eV_higher": 0.06, "net_spin_moment_mu_B": 0, "new_bonds_angstrom": {"Ga99–H193": 1.7}, "broken_bonds_angstrom": {"As92–Ga99": 2.84}}, {"eV_higher": 0.62, "net_spin_moment_mu_B": 0, "new_bonds_angstrom": {"P105–H193": 1.52}}, {"eV_higher": 0.78, "net_spin_moment_mu_B": 0, "new_bonds_angstrom": {"P105–H193": 1.51}}, {"eV_higher": 1.12, "net_spin_moment_mu_B": 0, "new_bonds_angstrom": {"Ga117–H193": 1.54}, "broken_bonds_angstrom": {"P105–Ga117": 3.75}}]}}], "charges_tried_and_not_held": {"r²SCAN": {"+2": "a hole lay in the stack's own filled states, wholly or in part"}}, "agreement_of_the_functionals": {"formation_energies_of_one_sign": "3 of 3"}, "run_times": ["r²SCAN relaxation in our DFT code (192 atoms): 93 s on 16 vCPUs (AMD EPYC).", "search of the defect's forms with the learned potential PET-MAD, 2 runs (193 atoms): 126 to 232 s each on 16 vCPUs (AMD EPYC, Intel Xeon).", "r²SCAN single point with a search for lower states in our DFT code (192 atoms): 129 s on 32 vCPUs (AMD EPYC).", "r²SCAN rough single points on the proposed forms in our DFT code, 8 runs (193 atoms): 217 to 393 s each on 16 vCPUs (AMD EPYC 9755, Intel Xeon 6975P-C).", "r²SCAN relaxation in our DFT code, 29 runs (193 atoms): 12 to 45 s each on one H100.", "relaxations with a learned potential, and not DFT, 6 runs (193 atoms): 5 to 11 s each on one shared H100.", "r²SCAN single point with a search for lower states in our DFT code, 3 runs (193 atoms): 14 to 18 s each on one H100.", "HSE06 relaxation in our DFT code (192 atoms): 200 s on 32 vCPUs (AMD EPYC).", "HSE06 single point with a search for lower states in our DFT code (192 atoms): 57 s on one H200.", "HSE06 relaxation in our DFT code, 9 runs (193 to 385 atoms): 18 to 100 s each on one H100.", "HSE06 single point with a search for lower states in our DFT code, 6 runs (193 atoms): 49 to 61 s each on one H100.", "HISS single point with a search for lower states in our DFT code, 3 runs (193 atoms): 66 to 70 s each on one H100.", "HISS single point with a search for lower states in our DFT code (192 atoms): 77 s on one H200.", "TASK single point with a search for lower states in our DFT code, 3 runs (193 atoms): 14 to 17 s each on one H100.", "TASK single point with a search for lower states in our DFT code (192 atoms): 100 s on 32 vCPUs (AMD EPYC)."]}